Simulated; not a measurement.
{"title": "First ligand exchange, on α-cristobalite SiO₂(101) with 4.9 single silanols per nm²: HfI₄ binds at O–H and loses I as HI", "sort": "first ligand exchange", "process": "Steps of this sort occur in a precursor's half-cycle of atomic layer deposition. These molecules and this surface are one of many combinations that were calculated for comparison, and need not be a working process.", "equation": "O–H* + HfI₄ → O–HfI₃* + HI", "notation": "A star marks what is bound to the surface.", "surface": "α-cristobalite SiO₂(101) with 4.9 single silanols per nm²", "molecules": ["HfI₄, hafnium tetraiodide", "HI, hydrogen iodide"], "series": [{"series": "on several surfaces: HfI₄ binds at X–H and loses I as HI", "what_changes": "the surface", "here": "α-cristobalite SiO₂(101) with 4.9 single silanols per nm²"}, {"series": "on α-cristobalite SiO₂(101) with 4.9 single silanols per nm²: MI₄ binds at O–H and loses I as HI", "what_changes": "the central atom M", "here": "Hf"}, {"series": "on α-cristobalite SiO₂(101) with 4.9 single silanols per nm²: HfL₄ binds at O–H and loses L as HL", "what_changes": "the ligand L", "here": "I"}], "method": {"slab": "The slab was cut from the bulk crystal, with two sheets of tetrahedra. Its lowest layers are held at the bulk's places, and their cut bonds are capped with H. Its top was annealed with the learned potential PET-MAD-S 1.6, and r²SCAN+rVV10 then chose among several forms. The cell has r²SCAN+rVV10's own lattice constants. For this record DFT relaxed all but the 40 held atoms of the slab's 112 (Si₃₂H₁₆O₆₄), in a periodic cell of 12.86 by 12.86 Å at 99° (1.63 nm²) that is 25 Å high.", "dft": "Plane-wave PAW DFT in our DFT code, with a cutoff of 540 eV (around which the plane waves fade out), the Γ point alone, Gaussian smearing of 0.01 eV and a dipole correction. Each gas is one molecule in a box, at the same cutoff. Structures were converged on r²SCAN+rVV10's own forces, to 0.03 eV/Å unless a doubt says otherwise, by our optimiser, in which a learned potential only chooses the next point. Each energy is then a single point with a search for lower electronic states, magnetic ones included. The values in HSE06-D3(BJ), rev-vdW-DF2, RPBE and ωB97M-V are such single points on r²SCAN+rVV10's structures, and not those methods' own minima or saddles. RPBE has no dispersion term, so can put a state that dispersion binds, as it does a large adsorbed molecule, far too high.", "search": "Paths were searched with the potential PET-MAD (PET-MAD-S 1.6, learned from r²SCAN without spin), with D3(BJ) added. From 16 choices of reacting atoms it relaxed 226 poses with the bonds half made, tried to climb from 33 of them to saddles, and drove the bonds from 20 other starts, and found 34 paths, repeats included. The choices were of these sorts: at an OH bonded to one Si, with that group's own hydrogen; at an OH bonded to one Si, with the proton of a neighbour, an OH bonded to one Si; at an OH bonded to one Si, with that group's own hydrogen, from a start that also touches an OH bonded to one Si. A second learned potential made 157 further searches for saddles and relaxed 200 poses of the adsorbed gas. The path that is given began as the second potential's proposal. 10 of the lowest paths were then tried in DFT. Each saddle has a negative curvature in DFT, and was followed down on both sides. A lower path, or another reaction altogether, may exist. Any barrier between the gas and the path's start wasn't searched for in DFT.", "zero_point_terms": "They are harmonic, from the vibrations of 11 atoms at and around the reacting bonds, with all the others held. Each is for r²SCAN+rVV10's own states, and needn't suit a method whose value is between others.", "warnings": "The optimiser's points go through the program's interface for dynamics, which can warn of a trajectory's energy whenever the search jumps to an unrelated structure. A real change of electronic state at a given structure shows against its single point, and is then listed as a doubt."}, "known_errors": ["This sort of step missed our check against measurements. Against 4 measured apparent activation energies, of silanes with silica's OH and of water with Al–CH₃, with zero-point terms added, r²SCAN+rVV10 was off by 0.27 eV on average (31% of their mean size), and too low in 2. On the same structures the error was 0.26 eV (30%) in HSE06-D3(BJ), 0.28 eV (33%) in rev-vdW-DF2, 0.48 eV (56%) in RPBE. Of 5 differences over 0.3 eV between those cases, r²SCAN+rVV10 had the right sign in 3, and was off by 0.45 eV (55%) on average. One reference was measured in supercritical CO₂, and one is our slope through two measured rates. No barrier of a metal precursor, or on a nitride, was checked. As a rough test of energies, one molecule's ligand exchanges in r²SCAN+rVV10 released this share of a whole cycle's measured heat, which includes the film's condensation: 72% for Al₂O₃.", "In 97 random steps of this kind, searched with one potential, a second search with twice the tries found a path more than 0.1 eV lower, or one with no barrier, in 16, where barriers averaged 0.9 eV. Three slower ones hadn't ended, and neither search can find a mechanism that wasn't among its routes.", "On our structures, mostly of non-metals, VASP's single points repeated 133 of r²SCAN+rVV10's barriers to 0.008 eV on average (1% of their mean size), and 159 reaction energies to 0.012 eV (1%). A finer k-mesh moved such values by under 0.01 eV on average (under 1%), and by 0.17 eV at most.", "Energies are electronic ones, extrapolated to no smearing, with no zero-point, thermal or entropy terms and no spin–orbit coupling. They hold for this slab and coverage, and the slab's size wasn't varied for this case."], "doubts": ["Some of these results are doubtful; see the notes after them."], "reacting_bonds": {"site_and_mechanism": "at an OH bonded to one Si, with the proton of a neighbour, an OH bonded to one Si", "bonds_to_form": ["H101–I115", "Hf113–O105"], "bonds_to_break": ["O97–H101"], "pairs_that_the_search_drew_together": ["H109–O97"], "bonds_free_to_break_or_stay": ["Hf113–I115", "O105–H109"]}, "outcome": "Two saddles were found on the path. The path's largest rise is from the adsorbed complex to the products apart.", "values": [{"quantity": "barrier", "definition": "The energy of saddle 1 less that of the adsorbed complex. It's the path's largest rise from a minimum to a later saddle. The path itself starts 0.06 eV above the latter, and no barrier between those two was calculated.", "eV": {"r²SCAN+rVV10": 0.46, "HSE06-D3(BJ)": 0.49, "rev-vdW-DF2": 0.47, "RPBE": 0.87, "ωB97M-V": 0.51}, "agreement": "The slab's 4 methods with dispersion span 0.05 eV, or 11% of r²SCAN+rVV10's value.", "zero_point_term_to_add_eV": {"r²SCAN+rVV10": -0.12}}, {"quantity": "saddle's energy from the gas", "definition": "The energy of saddle 1 less that of the reactants apart. It's negative where the saddle lies below the gas's level.", "eV": {"r²SCAN+rVV10": -0.59, "HSE06-D3(BJ)": -0.82, "rev-vdW-DF2": -0.39, "RPBE": 1.05, "ωB97M-V": -0.66}, "agreement": "The slab's 4 methods with dispersion agree on the sign, and span 0.43 eV, or 73% of r²SCAN+rVV10's value. RPBE, without dispersion, has the opposite sign to r²SCAN+rVV10.", "zero_point_term_to_add_eV": {"r²SCAN+rVV10": -0.11}}, {"quantity": "reverse barrier, out of an earlier well", "definition": "The energy of saddle 1 less that of intermediate 1. It's the largest such rise on the way back from the path's end. In RPBE, another of the path's saddles or minima gives a larger value, which is the one given. Intermediate 1 comes before the step's own change is complete, and from the path's end back to it the largest rise is only 0.02 eV in r²SCAN+rVV10.", "eV": {"r²SCAN+rVV10": 0.34, "HSE06-D3(BJ)": 0.37, "rev-vdW-DF2": 0.34, "RPBE": 0.94, "ωB97M-V": 0.35}, "agreement": "The slab's 4 methods with dispersion span 0.03 eV, or 9% of r²SCAN+rVV10's value.", "zero_point_term_to_add_eV": {"r²SCAN+rVV10": -0.07}}, {"quantity": "largest rise", "definition": "Each method's own largest rise from one state to a later one, between the reactants and the products, among the states that it calculated. In r²SCAN+rVV10 it's from the adsorbed complex to the products apart.", "eV": {"r²SCAN+rVV10": 0.7, "HSE06-D3(BJ)": 0.8, "rev-vdW-DF2": 0.53, "RPBE": 1.05, "ωB97M-V": 0.7}, "agreement": "The slab's 4 methods with dispersion span 0.27 eV, or 39% of r²SCAN+rVV10's value.", "zero_point_term_to_add_eV": {"r²SCAN+rVV10": -0.17}}, {"quantity": "adsorption energy", "definition": "The energy of the adsorbed complex less that of the reactants apart. It's negative where the gas binds, before it reacts. Only places near the reacting sites were searched.", "eV": {"r²SCAN+rVV10": -1.05, "HSE06-D3(BJ)": -1.31, "rev-vdW-DF2": -0.86, "RPBE": 0.18, "ωB97M-V": -1.17}, "agreement": "The slab's 4 methods with dispersion agree on the sign, and span 0.45 eV, or 43% of r²SCAN+rVV10's value. RPBE, without dispersion, has the opposite sign to r²SCAN+rVV10.", "zero_point_term_to_add_eV": {"r²SCAN+rVV10": 0.02}}, {"quantity": "reaction energy", "definition": "The energy of the products apart less that of the reactants apart. It's negative where the step releases energy. The surface after was relaxed from this path's end, and may not be in its lowest form.", "eV": {"r²SCAN+rVV10": -0.35, "HSE06-D3(BJ)": -0.51, "rev-vdW-DF2": -0.32, "RPBE": 0.02, "ωB97M-V": -0.47}, "agreement": "The slab's 4 methods with dispersion agree on the sign, and span 0.19 eV, or 54% of r²SCAN+rVV10's value.", "zero_point_term_to_add_eV": {"r²SCAN+rVV10": -0.16}}, {"quantity": "reaction energy to the lowest product found", "definition": "The same equation's energy, to the lowest product of a separate search over sites and conformers, which a learned potential proposed and DFT relaxed. No path to that product was calculated. This case's series take this value. Its route or site, before it relaxed: at an OH bonded to one Si, with the proton of a neighbour, an OH bonded to one Si. In it O98 is bonded to Si74 and Hf113; H102 is bonded to O105; O105 is bonded to H102, Si81 and Hf113; Hf113 is bonded to O98, O105, I117, I115 and I116. It's the lower of the two in r²SCAN+rVV10, but in RPBE the product of the plain reaction energy lies lower.", "eV": {"r²SCAN+rVV10": -0.75, "HSE06-D3(BJ)": -0.9, "rev-vdW-DF2": -0.62, "RPBE": 0.19, "ωB97M-V": -0.93}, "agreement": "The slab's 4 methods with dispersion agree on the sign, and span 0.31 eV, or 41% of r²SCAN+rVV10's value. RPBE, without dispersion, has the opposite sign to r²SCAN+rVV10."}, {"quantity": "reaction energy before anything leaves", "definition": "The energy of the path's end less that of the reactants apart.", "eV": {"r²SCAN+rVV10": -0.8, "HSE06-D3(BJ)": -1.05, "rev-vdW-DF2": -0.72, "RPBE": 0.11, "ωB97M-V": -0.9}, "agreement": "The slab's 4 methods with dispersion agree on the sign, and span 0.33 eV, or 41% of r²SCAN+rVV10's value. RPBE, without dispersion, has the opposite sign to r²SCAN+rVV10.", "zero_point_term_to_add_eV": {"r²SCAN+rVV10": -0.11}}, {"quantity": "desorption energy of what leaves", "definition": "The energy of the products apart less that of the path's end. It includes the surface's relaxation afterwards, and no barrier to it was searched for.", "eV": {"r²SCAN+rVV10": 0.44, "HSE06-D3(BJ)": 0.54, "rev-vdW-DF2": 0.39, "RPBE": -0.09, "ωB97M-V": 0.43}, "agreement": "The slab's 4 methods with dispersion agree on the sign, and span 0.15 eV, or 34% of r²SCAN+rVV10's value. RPBE, without dispersion, has the opposite sign to r²SCAN+rVV10.", "zero_point_term_to_add_eV": {"r²SCAN+rVV10": -0.04}}], "rate_constants": {"about": "log₁₀ of rates in s⁻¹ over one saddle at one site, by harmonic transition-state theory. Each takes its method's energies, and r²SCAN+rVV10's quantum vibrations of the atoms that the zero-point terms cover, with those under 50 cm⁻¹ raised to that. The spread is that of the methods with dispersion. It isn't the whole error, since tunnelling, other paths, anharmonic motion and the other atoms' entropy are left out. None is given where a barrier is too low for the theory, or from a molecule that the method binds by under 3kT. They haven't been checked against measurements, and aren't rates of growth or etching.", "tables": [{"of": "From the gas over saddle 1. It's for a free site and an ideal gas at 1 Torr, and holds while adsorbed molecules mostly desorb again. None is given where they would mostly fill the site. The products lie above this saddle, so the whole step can be far slower.", "rates": [{"celsius": 200, "log10_per_second": {"r²SCAN+rVV10": null, "HSE06-D3(BJ)": null, "rev-vdW-DF2": 3.5, "RPBE": -11.9, "ωB97M-V": null}}, {"celsius": 300, "log10_per_second": {"r²SCAN+rVV10": null, "HSE06-D3(BJ)": null, "rev-vdW-DF2": 2.7, "RPBE": -10.0, "ωB97M-V": null}}, {"celsius": 400, "log10_per_second": {"r²SCAN+rVV10": 3.6, "HSE06-D3(BJ)": null, "rev-vdW-DF2": 2.1, "RPBE": -8.7, "ωB97M-V": 4.1}}]}, {"of": "From the adsorbed complex over saddle 1. The molecule can desorb instead, so this doesn't rank gases by how readily they react. The products lie above this saddle, so the whole step can be far slower.", "rates": [{"celsius": 100, "log10_per_second": {"r²SCAN+rVV10": 7.7, "HSE06-D3(BJ)": 7.2, "rev-vdW-DF2": 7.6, "RPBE": null, "ωB97M-V": 7.0}, "spread_in_decades": 0.7}, {"celsius": 200, "log10_per_second": {"r²SCAN+rVV10": 8.6, "HSE06-D3(BJ)": 8.2, "rev-vdW-DF2": 8.5, "RPBE": null, "ωB97M-V": 8.0}, "spread_in_decades": 0.6}, {"celsius": 300, "log10_per_second": {"r²SCAN+rVV10": 9.2, "HSE06-D3(BJ)": 8.9, "rev-vdW-DF2": 9.1, "RPBE": null, "ωB97M-V": 8.7}, "spread_in_decades": 0.5}, {"celsius": 400, "log10_per_second": {"r²SCAN+rVV10": 9.6, "HSE06-D3(BJ)": 9.3, "rev-vdW-DF2": 9.5, "RPBE": null, "ωB97M-V": 9.2}, "spread_in_decades": 0.4}]}, {"of": "Backwards from intermediate 1 over saddle 1. In RPBE another saddle or minimum gives a larger rise, so there the step is probably slower.", "rates": [{"celsius": 100, "log10_per_second": {"r²SCAN+rVV10": 8.8, "HSE06-D3(BJ)": 8.4, "rev-vdW-DF2": 8.8, "RPBE": null, "ωB97M-V": 8.7}, "spread_in_decades": 0.4}, {"celsius": 200, "log10_per_second": {"r²SCAN+rVV10": 9.6, "HSE06-D3(BJ)": 9.2, "rev-vdW-DF2": 9.6, "RPBE": null, "ωB97M-V": 9.5}, "spread_in_decades": 0.4}, {"celsius": 300, "log10_per_second": {"r²SCAN+rVV10": 10.1, "HSE06-D3(BJ)": 9.8, "rev-vdW-DF2": 10.1, "RPBE": null, "ωB97M-V": 10.0}, "spread_in_decades": 0.3}, {"celsius": 400, "log10_per_second": {"r²SCAN+rVV10": 10.5, "HSE06-D3(BJ)": 10.2, "rev-vdW-DF2": 10.5, "RPBE": null, "ωB97M-V": 10.4}, "spread_in_decades": 0.3}]}]}, "notes": ["Where two minima follow each other on the path, the saddle between them wasn't located. They can differ in conformation or in bonding."], "states": {"about": "All of these are r²SCAN+rVV10's, unless a key names another method. An atom's number is its place in the cell, and a bonded neighbour is any atom within about 1.3 times the sum of the covalent radii, which at a saddle can be a mere contact. Energies count from the surface before the step, with any arriving gas far away. An imaginary wavenumber is from DFT's curvature along a direction that the optimiser's model gave, so its size is a lower limit. Stiff vibrations are the harmonic ones above 1300 cm⁻¹, of the atoms around the reacting bonds alone. A slab's gap and edges are those of the whole thin slab at its k-points, surface states and underside included, so they aren't the material's own. Where a molecule has no bound empty level, its LUMO is a state of its box. The dipole is the whole cell's, and is positive where its positive end is on top.", "in_order": [{"state": "the surface before the step", "is": "a minimum", "lengths_Å": {"O97–H101": 0.97, "H109–O97": 2.55, "O105–H109": 0.96}, "stiff_vibrations_per_cm": [3728, 3804], "bonded_neighbours_Å": {"O97": "H101 0.97, Si73 1.63", "H101": "O97 0.97", "O105": "H109 0.96, Si81 1.63", "H109": "O105 0.96"}, "bader_charges_e": {"O97": -1.46, "H101": 0.62, "O105": -1.45, "H109": 0.62}, "gap_eV": {"r²SCAN+rVV10": 6.72, "HSE06-D3(BJ)": 7.77}, "band_edges_from_the_vacuum_eV": {"r²SCAN+rVV10": {"highest_filled": -8.31, "lowest_empty": -1.59}, "HSE06-D3(BJ)": {"highest_filled": -9.17, "lowest_empty": -1.4}}, "dipole_e_Å": -0.08}, {"state": "the arriving gas", "is": "a molecule of HfI₄", "lengths_Å": {"Hf113–I115": 2.66}, "bonded_neighbours_Å": {"Hf113": "I116 2.66, I115 2.66, I117 2.66, I114 2.66", "I115": "Hf113 2.66"}, "bader_charges_e": {"Hf113": 2.0, "I115": -0.5}, "homo_lumo_gap_eV": {"r²SCAN+rVV10": 3.94, "HSE06-D3(BJ)": 4.58}}, {"state": "the adsorbed complex", "is": "a minimum off the path, the lowest that was found with the gas whole, which may lie at another site", "energy_eV": -1.05, "lengths_Å": {"Hf113–I115": 2.78, "Hf113–O105": 2.28, "Hf113–H109": 2.78}, "stiff_vibrations_per_cm": [3490, 3793], "bonded_neighbours_Å": {"O105": "H109 0.98, Si81 1.68, Hf113 2.28", "H109": "O105 0.98", "Hf113": "O105 2.28, I117 2.68, I114 2.69, I116 2.72, I115 2.78", "I115": "Hf113 2.78"}, "bader_charges_e": {"O105": -1.48, "H109": 0.65, "Hf113": 2.12, "I115": -0.57, "sum over the atoms from the gas": 0.05}, "gap_eV": {"r²SCAN+rVV10": 3.39, "HSE06-D3(BJ)": 4.06}, "dipole_e_Å": -0.42}, {"state": "the path's start", "is": "a minimum", "energy_eV": -0.99, "lengths_Å": {"H101–I115": 2.46, "Hf113–O105": 2.25, "O97–H101": 0.98, "H109–O97": 1.91, "Hf113–I115": 2.83, "O105–H109": 0.99}, "other_bonds_since_the_reactants": "O98–Hf113 formed"}, {"state": "saddle 1", "is": "a saddle", "energy_eV": -0.59, "lengths_Å": {"H101–I115": 2.22, "Hf113–O105": 2.11, "O97–H101": 1.02, "H109–O97": 1.13, "Hf113–I115": 2.92, "O105–H109": 1.39}, "angles_deg": {"O97–H101–I115": 156, "Hf113–I115–H101": 81, "I115–Hf113–O105": 94, "H109–O105–Hf113": 113}, "imaginary_wavenumber_per_cm": 512, "stiff_vibrations_per_cm": [1719, 2710], "bonded_neighbours_Å": {"O97": "H101 1.02, H109 1.13, Si73 1.71", "H101": "O97 1.02", "O105": "Si81 1.66, Hf113 2.11", "H109": "O97 1.13", "Hf113": "O105 2.11, O98 2.50, I117 2.69, I114 2.81, I116 2.81, I115 2.92", "I115": "Hf113 2.92"}, "bader_charges_e": {"O97": -1.42, "H101": 0.59, "O105": -1.51, "H109": 0.66, "Hf113": 2.27, "I115": -0.56}, "gap_eV": {"r²SCAN+rVV10": 3.13, "HSE06-D3(BJ)": 3.8}, "dipole_e_Å": -0.82, "other_bonds_since_the_reactants": "O98–Hf113 formed"}, {"state": "intermediate 1", "is": "a minimum", "energy_eV": -0.93, "lengths_Å": {"H101–I115": 2.09, "Hf113–O105": 1.94, "O97–H101": 1.07, "H109–O97": 1.0, "Hf113–I115": 2.98, "O105–H109": 3.88}, "stiff_vibrations_per_cm": [1514, 1978, 3080], "bonded_neighbours_Å": {"O97": "H109 1.00, H101 1.07, Si73 1.71", "H101": "O97 1.07, I115 2.09", "O105": "Si81 1.61, Hf113 1.94", "H109": "O97 1.00", "Hf113": "O105 1.94, I117 2.69, I116 2.78, I114 2.79, I115 2.98", "I115": "H101 2.09, Hf113 2.98"}, "bader_charges_e": {"O97": -1.41, "H101": 0.57, "O105": -1.49, "H109": 0.68, "Hf113": 2.24, "I115": -0.56}, "gap_eV": {"r²SCAN+rVV10": 3.31, "HSE06-D3(BJ)": 3.99}, "dipole_e_Å": -0.76}, {"state": "intermediate 2", "is": "a minimum", "energy_eV": -0.93, "lengths_Å": {"H101–I115": 2.11, "Hf113–O105": 1.91, "O97–H101": 1.07, "H109–O97": 1.0, "Hf113–I115": 3.05, "O105–H109": 3.8}}, {"state": "saddle 2", "is": "a saddle", "energy_eV": -0.78, "lengths_Å": {"H101–I115": 1.66, "Hf113–O105": 1.9, "O97–H101": 1.71, "H109–O97": 0.97, "Hf113–I115": 3.93, "O105–H109": 3.72}, "angles_deg": {"O97–H101–I115": 178, "Hf113–I115–H101": 79, "I115–Hf113–O105": 77, "H109–O105–Hf113": 98}, "imaginary_wavenumber_per_cm": 22, "stiff_vibrations_per_cm": [1828, 3693], "bonded_neighbours_Å": {"O97": "H109 0.97, Si73 1.64", "H101": "I115 1.66", "O105": "Si81 1.63, Hf113 1.90", "H109": "O97 0.97", "Hf113": "O105 1.90, I116 2.68, I117 2.69, I114 2.71", "I115": "H101 1.66"}, "bader_charges_e": {"O97": -1.44, "H101": 0.13, "O105": -1.45, "H109": 0.64, "Hf113": 2.21, "I115": -0.12}, "gap_eV": {"r²SCAN+rVV10": 3.82, "HSE06-D3(BJ)": 4.5}, "dipole_e_Å": -0.2}, {"state": "the path's end", "is": "a minimum", "energy_eV": -0.8, "lengths_Å": {"H101–I115": 1.64, "Hf113–O105": 1.89, "O97–H101": 1.9, "H109–O97": 0.97, "Hf113–I115": 4.58, "O105–H109": 3.64}, "stiff_vibrations_per_cm": [2041, 3744], "bonded_neighbours_Å": {"O97": "H109 0.97, Si73 1.63", "H101": "I115 1.64", "O105": "Si81 1.63, Hf113 1.89", "H109": "O97 0.97", "Hf113": "O105 1.89, I116 2.67, I117 2.68, I114 2.69", "I115": "H101 1.64"}, "bader_charges_e": {"O97": -1.45, "H101": 0.06, "O105": -1.45, "H109": 0.63, "Hf113": 2.21, "I115": -0.05}, "gap_eV": {"r²SCAN+rVV10": 3.94, "HSE06-D3(BJ)": 4.65}, "dipole_e_Å": -0.13}, {"state": "the surface after the step", "is": "a minimum", "lengths_Å": {"Hf113–O105": 1.88, "H109–O97": 0.96, "O105–H109": 3.62}, "stiff_vibrations_per_cm": [3788], "bonded_neighbours_Å": {"O97": "H109 0.96, Si73 1.62", "O105": "Si81 1.63, Hf113 1.88", "H109": "O97 0.96", "Hf113": "O105 1.88, I116 2.67, I117 2.68, I114 2.70"}, "bader_charges_e": {"O97": -1.46, "O105": -1.44, "H109": 0.62, "Hf113": 2.21}, "gap_eV": {"r²SCAN+rVV10": 4.15, "HSE06-D3(BJ)": 4.8}, "band_edges_from_the_vacuum_eV": {"r²SCAN+rVV10": {"highest_filled": -7.11, "lowest_empty": -2.96}, "HSE06-D3(BJ)": {"highest_filled": -7.51, "lowest_empty": -2.71}}, "dipole_e_Å": -0.03}, {"state": "the leaving gas", "is": "a molecule of HI", "lengths_Å": {"H101–I115": 1.61}, "stiff_vibrations_per_cm": [2320], "bonded_neighbours_Å": {"H101": "I115 1.61", "I115": "H101 1.61"}, "bader_charges_e": {"H101": -0.06, "I115": 0.06}, "homo_lumo_gap_eV": {"r²SCAN+rVV10": 5.62, "HSE06-D3(BJ)": 6.2}}]}, "structures": {"about": "Positions in Å of the reacting groups and the atoms that hold them, with the vacuum along +z. The slab is periodic in its plane, so two bonded atoms may be printed a cell apart. The minima and saddles are r²SCAN+rVV10's.", "the path's start": "Si73 4.94 7.48 12.30; Si81 5.03 12.15 12.69; O97 5.10 8.38 13.66; O98 1.58 11.31 13.85; H101 4.53 8.15 14.42; O105 4.63 11.20 14.05; H109 4.90 10.26 13.92; Hf113 3.17 11.40 15.75; I114 0.79 12.09 16.97; I115 2.52 8.65 15.74; I116 3.94 14.10 15.54; I117 4.89 10.99 17.77", "saddle 1": "Si73 4.88 7.55 12.24; Si81 4.99 12.06 12.71; O97 4.94 8.55 13.62; O98 1.61 11.27 13.86; H101 4.30 8.29 14.38; O105 4.60 11.02 13.94; H109 4.85 9.68 13.67; Hf113 3.38 11.31 15.63; I114 1.00 11.94 16.99; I115 2.56 8.51 15.73; I116 4.03 14.04 15.54; I117 5.20 10.80 17.54", "saddle 2": "Si73 4.96 7.43 12.37; Si81 5.07 12.31 12.77; O97 5.16 8.02 13.88; O98 1.33 11.33 13.80; H101 3.91 8.45 14.97; O105 4.92 11.72 14.28; H109 6.06 8.18 14.21; Hf113 5.12 12.02 16.14; I114 2.79 12.92 17.18; I115 2.73 8.91 16.05; I116 6.73 14.16 16.25; I117 6.53 10.03 17.27", "the path's end": "Si73 4.94 7.43 12.39; Si81 5.07 12.32 12.76; O97 5.05 8.03 13.90; O98 1.36 11.30 13.82; H101 3.55 8.29 15.04; O105 4.95 11.72 14.27; H109 5.92 8.21 14.27; Hf113 5.22 11.97 16.12; I114 2.88 12.80 17.15; I115 2.24 8.50 15.99; I116 7.02 13.94 16.34; I117 6.20 9.71 17.19"}, "notes_on_the_results": {"doubts": ["Another proposed path, which might be lower, came to nothing in DFT. The path has a hump, at which no saddle was found."]}, "run_times": ["search for the step's paths with the learned potential PET-MAD and D3(BJ) (117 atoms): 2,966 s on 16 vCPUs (Intel Xeon).", "first guesses at the step's saddles with the learned potential PET-MAD and D3(BJ) (117 atoms): 521 s on 16 vCPUs (AMD EPYC).", "searches for saddles and their ends with a learned potential, and not DFT, 3 runs (117 atoms): 18 to 214 s each on one shared H100.", "turning groups about their bonds, with no energies: 3 s on 4 vCPUs (AMD EPYC).", "relaxations with a learned potential, and not DFT, 2 runs (115 to 117 atoms): 22 to 40 s each on one shared H100.", "checks of the proposed structures with the learned potential PET-MAD and D3(BJ), 2 runs (117 atoms): 31 to 474 s each on 8 vCPUs (AMD EPYC, Intel Xeon).", "r²SCAN+rVV10 relaxation in our DFT code, with the learned potential PET-MAD choosing the steps, 11 runs (112 to 117 atoms): 32 to 162 s each on 16 vCPUs (AMD EPYC, Intel Xeon).", "r²SCAN+rVV10 single point in our DFT code, with a search for lower electronic states, 17 runs (112 to 117 atoms): 43 to 134 s each on 16 vCPUs (AMD EPYC).", "r²SCAN+rVV10 relaxation of a molecule in our DFT code, with the learned potential PET-MAD choosing the steps, 2 runs (2 to 5 atoms): 19 to 21 s each on 8 vCPUs (AMD EPYC, Intel Xeon).", "r²SCAN+rVV10 single point of a molecule in our DFT code, with a search for lower electronic states, 2 runs (2 to 5 atoms): 26 to 40 s each on 8 vCPUs (AMD EPYC).", "r²SCAN+rVV10 search for saddles and their ends in our DFT code, with the learned potential PET-MAD choosing the steps, 3 runs (117 atoms): 777 to 4,769 s each on 16 vCPUs (AMD EPYC).", "search for the lowest product with the learned potential PET-MAD and D3(BJ) (117 atoms): 421 s on 16 vCPUs (Intel Xeon).", "rev-vdW-DF2 single point in our DFT code, with a search for lower electronic states, 3 runs (112 to 117 atoms): 30 to 58 s each on 16 vCPUs (AMD EPYC, Intel Xeon).", "RPBE single point in our DFT code, with a search for lower electronic states, 3 runs (112 to 117 atoms): 18 to 40 s each on 16 vCPUs (AMD EPYC, Intel Xeon).", "HSE06-D3(BJ) single point in our DFT code, with a search for lower electronic states, 3 runs (112 to 117 atoms): 12 to 16 s each on one H200.", "ωB97M-V single point in our DFT code, with a search for lower electronic states, 3 runs (112 to 117 atoms): 26 to 34 s each on one H200.", "rev-vdW-DF2 single point of a molecule in our DFT code, with a search for lower electronic states, 2 runs (2 to 5 atoms): 21 to 38 s each on 8 vCPUs (AMD EPYC).", "RPBE single point of a molecule in our DFT code, with a search for lower electronic states, 2 runs (2 to 5 atoms): 13 to 17 s each on 8 vCPUs (AMD EPYC, Intel Xeon).", "HSE06-D3(BJ) single point of a molecule in our DFT code, with a search for lower electronic states (5 atoms): 8 s on one H200.", "ωB97M-V single point of a molecule in our DFT code, with a search for lower electronic states (5 atoms): 12 s on one H200.", "HSE06-D3(BJ) single point of a molecule in our DFT code, with a search for lower electronic states (2 atoms): 23 s on 8 vCPUs (AMD EPYC).", "ωB97M-V single point of a molecule in our DFT code, with a search for lower electronic states (2 atoms): 69 s on 8 vCPUs (AMD EPYC).", "rev-vdW-DF2 single points on 5 structures in our DFT code, with a search for lower electronic states (117 atoms): 278 s on 16 vCPUs (AMD EPYC).", "RPBE single points on 5 structures in our DFT code, with a search for lower electronic states (117 atoms): 226 s on 16 vCPUs (AMD EPYC).", "HSE06-D3(BJ) single points on 5 structures in our DFT code, with a search for lower electronic states (117 atoms): 86 s on one H200.", "ωB97M-V single points on 5 structures in our DFT code, with a search for lower electronic states (117 atoms): 155 s on one H200.", "r²SCAN+rVV10 force constants by finite differences in our DFT code, 7 runs (112 to 117 atoms): 215 to 842 s each on 16 vCPUs (AMD EPYC).", "r²SCAN+rVV10 force constants by finite differences in our DFT code, 2 runs (2 to 5 atoms): 42 to 142 s each on 8 vCPUs (AMD EPYC)."]}